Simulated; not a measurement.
{"material": "perovskite SrZrO₃ with 1 Sr for Zr and 1 O vacancy in 8 formula units, in the lowest arrangement found, stress-free", "wanted": "its permittivity, soft modes and gap, as a capacitor's dielectric", "series": ["perovskite SrZrO₃ with 1 M for Zr and 1 O vacancy in 8 formula units, in the lowest arrangement found, stress-free: M changes"], "method": "Plane-wave PAW DFT in VASP 6.6.1 (a patched build, r10), at 0 K and without spin, in a neutral periodic cell, Sr₉Zr₇O₂₃. It has a cutoff of 600 eV, mostly the GW potentials, a correction for Pulay stress, and 8 k-points, moved a quarter of a step off Γ. The learned potential PET-MAD relaxed all 3 distinct arrangements of the added and missing atoms. It then searched for distortions from 40 shaken starts, and PBEsol relaxed its lowest 3 minima and went on from the lowest. Each functional relaxed the atoms and the lattice itself, and went on downhill wherever a vibration at Γ was unstable, alone or with a strain, whose stiffness was taken from the learned potential. So only distortions with this cell's period were tried. Force constants are by central differences: along all 114 directions in PBEsol, and along the soft and polar ones (22 in r²SCAN+rVV10 and 26 in the LDA) in the others, with PBEsol's between the rest. Optical permittivities and Born charges are by perturbation theory, which VASP doesn't have for meta-GGAs. So each permittivity that is labelled r²SCAN+rVV10 has that functional's structure and forces, but PBEsol's optical part and Born charges on that structure. For fields of 1 MV/cm, the atoms are relaxed at fixed strain under the field's forces on their zero-field Born charges, with the symmetry that the field leaves. Gaps are on a finer mesh through Γ. A hybrid's is for the r²SCAN+rVV10 structure, as PBEsol's gap there plus the hybrid's change from it on a coarse mesh. The dielectric-dependent hybrid is PBE0 with its share of exact exchange set to 1 over PBEsol's mean optical permittivity there.", "definitions": "Permittivities are relative and at fixed strain, for one domain with classical ions at 0 K, and have no part from moving walls, hopping defects or carriers. a, b and c are the conventional axes of the ideal perovskite structure, as this cell deforms them. Where it shears them, values along a, b and c are along the three perpendicular directions that lie nearest to them. A mean is a third of the trace. A numerical range is for every force constant being 0.1 eV/Å² stiffer or softer, and a permittivity is given as over a value where a direction that carries a dipole is too flat to resolve. The permittivity between two fields is the change in electric displacement over the change in field, each applied to the relaxed cell. An axis's soft mode is the lowest transverse vibration that gives at least a tenth of the ions' permittivity along it, or else the one that gives most. Where several give about a tenth, a slight change in the forces can change which that is. A negative frequency is an imaginary one. A polar distortion is one that allows a polarisation which the ions on their ideal sites wouldn't, and may be only a dopant's off-centring. Shifts are from the nearest ideal sites, less the anions' mean shift. Their polarisation has no part from the electrons, and includes that of the atoms that move around a dopant or vacancy, which isn't ferroelectricity. Space groups hold within 0.012 Å, and coordinations are Hoppe's effective ones. A cell's framework is the bonds of the cations on Zr's sites, up to 1.3 times each one's mean length. The cell counts as its phase while it keeps most of the ideal framework's bonds, gains few others, and keeps roughly its shape, so it may be tilted, distorted, or rebuilt around a dopant.", "known_errors": ["Against measurements, where the first method is judged by marks that were set beforehand. In these checks alone, a cell with any polar distortion counts as having a 1/ε of 0, since none of the measured crystals is ferroelectric.", "1/ε of zirconates, hafnates, scandates and like perovskites at room temperature, in r²SCAN+rVV10, PBEsol and the LDA: 22 values are off by a mean 10%, 13% and 11%, or with signs −2.5%, −8% and −2.3% (mark 20%). That passes.", "1/ε between undoped oxides or their axes, in r²SCAN+rVV10, PBEsol and the LDA: 20 changes are off by 23%, 24% and 26% of their mean size (mark 50%); the sign is right in 20, 20 and 20 of 20 (mark 80%). That passes. Scored again afterwards, with each polar cell's own permittivity: 20 changes are off by 24%, 26% and 26% of their mean size; the sign is right in 20, 19 and 20 of 20.", "1/ε with doping or alloying, in rutile, perovskites and MgO, where Al in rutile has only a sign, in r²SCAN+rVV10, PBEsol and the LDA: 7 changes are off by 132%, 122% and 136% of their mean size (mark 50%); the sign is right in 8, 5 and 7 of 10 (mark 80%). That misses. Scored again afterwards, with each polar cell's own permittivity: 7 changes are off by 62%, 72% and 63% of their mean size; the sign is right in 8, 6 and 7 of 10.", "The permittivity in a field has no check against measurements for such oxides.", "Undoped oxides' soft modes at room temperature, in r²SCAN+rVV10, PBEsol and the LDA: 11 values are off by a mean 17%, 27% and 15%, or with signs −14%, −27% and −9% (mark 15%). That misses.", "Undoped oxides' lattice constants at room temperature, in r²SCAN+rVV10, PBEsol and the LDA: 12 values are off by a mean 0.2%, 0.3% and 1.2%, or with signs −0.2%, −0.3% and −1.2% (mark 0.5%). That passes.", "Undoped oxides' optical permittivity, which for the first method is PBEsol's on its structure, in r²SCAN+rVV10, PBEsol and the LDA: 7 values are off by a mean 15%, 16% and 15%, or with signs 15%, 16% and 15% (mark 10%). That misses.", "Undoped oxides' gaps, mostly optical ones, in HSE06, the dielectric-dependent hybrid, r²SCAN+rVV10, PBEsol and the LDA: 18 values are off by a mean 8%, 6%, 29%, 42% and 40%, or with signs −2.6%, 3.0%, −29%, −42% and −40% (mark 10%); 11 changes are off by 38%, 20%, 38%, 48% and 43% of their mean size (mark 50%); the sign is right in 10, 11, 10, 9 and 10 of 11 (mark 80%). That passes.", "A ferroelectric cell's permittivity is that of one frozen domain. So a dopant or strain that makes it more polar can lower it here, and yet raise it at room temperature, by bringing the Curie point nearer. No such permittivity has a check against measurements.", "A finer k-mesh moved a soft mode's force constant by up to 0.1 eV/Å² in rutile, anatase and SrTiO₃, which is about 3% of a permittivity of 100, and 30% of one of 1,000. Equivalent axes can differ by as much. Four cases were repeated whole on finer meshes, which moved their gaps by under 1%.", "In the first 63 repeats in Quantum ESPRESSO, with other potentials, PBEsol's 1/ε differed by a median 3%. Soft crystals differed more: KTaO₃'s permittivity was about 330 here and 2,500 there, and BaO's 109 and 75.", "A doped cell is one arrangement, and not an average over them. So the arrangement, and the cell's shape, can decide the sign of a change, and of a trend with the share.", "The learned potential slightly favours polar forms. Of the first 135 cells that were searched again from another seed, two ended lower, by 1 and 4 meV per formula unit. "], "doubts": ["Some of these results are doubtful; see the notes after them."], "static_permittivity_along_a_b_c": {"r²SCAN+rVV10": [31.7, 30.4, 34.1], "PBEsol": [33.6, 32.5, 36.9], "LDA": [30.0, 29.1, 32.5]}, "mean_static_permittivity": {"r²SCAN+rVV10": 32.1, "PBEsol": 34.3, "LDA": 30.5}, "principal_static_permittivities": {"r²SCAN+rVV10": [29.2, 31.7, 35.3], "PBEsol": [31.7, 32.7, 38.6], "LDA": [28.2, 28.9, 34.4]}, "optical_permittivity_along_a_b_c": {"PBEsol on the r²SCAN+rVV10 structure": [4.45, 4.48, 4.48], "PBEsol": [4.45, 4.47, 4.47], "LDA": [4.45, 4.49, 4.49]}, "along c (the most polarisable axis in PBEsol)": {"static_permittivity's_numerical_range": {"r²SCAN+rVV10": [32.5, 36.4], "PBEsol": [35.0, 39.7], "LDA": [30.8, 35.1]}, "permittivity_between_fields_of_±1_MV_per_cm": {"r²SCAN+rVV10": 34.1, "PBEsol": 36.8, "LDA": 32.5}, "polarisation_gained_in_each_field_uC_per_cm2": {"r²SCAN+rVV10": [2.9, 2.96], "PBEsol": [3.15, 3.19], "LDA": [2.75, 2.82]}, "energy_stored_in_each_field_J_per_cm3": {"r²SCAN+rVV10": [1.44, 1.48], "PBEsol": [1.56, 1.6], "LDA": [1.37, 1.42]}}, "soft_mode_along_a_b_c_per_cm": {"r²SCAN+rVV10": [211, 69, 196], "PBEsol": [199, 228, 191], "LDA": [215, 235, 198]}, "its_share_of_the_ions'_permittivity": {"r²SCAN+rVV10": [0.09, 0.08, 0.11], "PBEsol": [0.13, 0.07, 0.14], "LDA": [0.18, 0.07, 0.1]}, "the_cell's_lowest_and_highest_optical_vibration_per_cm": {"PBEsol": [48, 766]}, "gap_eV": {"r²SCAN+rVV10": 2.97, "PBEsol": 2.69, "LDA": 2.61, "HSE06": 4.11, "dielectric-dependent hybrid": 4.62}, "dielectric-dependent_hybrid's_share_of_exact_exchange": 0.224, "space_group": {"r²SCAN+rVV10": "P1, with a polar distortion", "PBEsol": "P1, with a polar distortion", "LDA": "P1, with a polar distortion"}, "a_b_c_A": {"r²SCAN+rVV10": [4.163, 4.102, 4.135], "PBEsol": [4.151, 4.098, 4.122], "LDA": [4.115, 4.059, 4.085]}, "angles_deg": {"r²SCAN+rVV10": [90.6, 89.8, 89.9], "PBEsol": [90.7, 89.8, 89.9], "LDA": [90.8, 89.8, 89.9]}, "volume_per_formula_unit_A3": {"r²SCAN+rVV10": 70.61, "PBEsol": 70.11, "LDA": 68.23}, "mean_polar_shift_of_Zr_along_a_b_c_A": {"r²SCAN+rVV10": [-0.035, 0.061, 0.016], "PBEsol": [-0.038, 0.064, 0.018], "LDA": [-0.037, 0.062, 0.018]}, "polarisation_of_the_ions'_shifts_by_formal_charges_uC_per_cm2": {"r²SCAN+rVV10": 11.9, "PBEsol": 12.6, "LDA": 12.6}, "mean_angle_at_the_anions_that_join_octahedra_deg": {"r²SCAN+rVV10": 153.9, "PBEsol": 153.4, "LDA": 152.6}, "what_explains_them_in_r²SCAN+rVV10": {"by_element": {"Sr": {"mean_bond_A": 2.602, "shortest_bond_A": 2.313, "coordination": 6.7, "largest_shift_A": 0.36, "mean_PBEsol_born_charge_along_a_b_c_e": [2.51, 2.56, 2.51]}, "Zr": {"mean_bond_A": 2.092, "shortest_bond_A": 1.889, "coordination": 5.7, "largest_shift_A": 0.23, "mean_PBEsol_born_charge_along_a_b_c_e": [5.62, 5.4, 5.62]}, "O": {"largest_shift_A": 0.74, "mean_PBEsol_born_charge_along_a_b_c_e": [-2.69, -2.65, -2.69]}}, "framework's_bonds": {"ideal": 46, "lost": 0, "new": 0}, "cations_on_the_sites_beside_each_anion_vacancy": ["Sr Zr"], "valence_edge": {"over_the_mean_potential_at_the_oxygen_cores_eV": 122.0, "elements'_shares": {"O": 0.89, "Sr": 0.06}}, "conduction_edge": {"over_the_mean_potential_at_the_oxygen_cores_eV": 124.98, "elements'_shares": {"Sr": 0.49, "O": 0.28, "Zr": 0.23}}}, "changes": {"from": "perovskite SrZrO₃, stress-free", "1000 over the mean static permittivity": {"r²SCAN+rVV10": 2.1, "PBEsol": 2.3, "LDA": 2.3, "methods_agree_on_the_sign": "yes"}, "the permittivity between fields of ±1 MV/cm along the most polarisable axis": {"r²SCAN+rVV10": -1.8, "PBEsol": -2.6, "LDA": -2.6, "methods_agree_on_the_sign": "yes"}, "the gap, in eV": {"r²SCAN+rVV10": -1.33, "PBEsol": -1.07, "LDA": -1.19, "HSE06": -1.24, "dielectric-dependent hybrid": -1.15, "methods_agree_on_the_sign": "yes"}}, "r²SCAN+rVV10_structure": {"cell_A": [[8.326, 0.007, 0.015], [0.007, 8.204, -0.044], [0.015, -0.044, 8.269]], "fractional_positions": {"Sr": "0.9830 0.9796 0.0350; 0.9723 0.9911 0.4989; 0.9996 0.4819 0.0248; 0.9939 0.5038 0.5094; 0.5149 0.0268 0.0055; 0.5041 0.0132 0.4866; 0.4901 0.5226 0.9733; 0.5009 0.5326 0.4798; 0.2494 0.7745 0.7502", "Zr": "0.2458 0.2426 0.2557; 0.2543 0.2728 0.7427; 0.2491 0.7478 0.2471; 0.7446 0.2557 0.2551; 0.7481 0.2524 0.7537; 0.7456 0.7459 0.2484; 0.7497 0.7551 0.7546", "O": "0.2680 0.2732 0.9962; 0.9953 0.2198 0.2271; 0.2712 0.9946 0.1898; 0.2228 0.1739 0.5098; 0.0018 0.2936 0.7656; 0.2103 0.6808 0.0135; 0.9988 0.7821 0.2837; 0.2171 0.4873 0.3003; 0.3180 0.7849 0.4773; 0.9826 0.7446 0.6789; 0.3008 0.4931 0.6982; 0.7163 0.2899 0.0054; 0.4951 0.2633 0.2868; 0.7291 0.9999 0.2169; 0.7653 0.2144 0.5042; 0.4927 0.1896 0.7412; 0.7964 0.0091 0.7944; 0.8046 0.7159 0.0027; 0.5056 0.7059 0.2080; 0.7837 0.4993 0.2934; 0.7033 0.7859 0.4971; 0.5198 0.7988 0.8191; 0.7058 0.5017 0.7195"}}, "notes_on_the_results": {"doubts": ["In r²SCAN+rVV10, PBEsol and the LDA the cell is polar, so its permittivity may be a frozen ferroelectric's, and far from that at room temperature."]}, "run_times": ["a search with the learned potential PET-MAD (39 atoms): 307 s on 16 vCPUs (AMD EPYC).", "PBEsol relaxation in VASP, 4 runs (39 atoms): 410 to 777 s each on 32 vCPUs (AMD EPYC, Intel Xeon).", "PBEsol forces on displaced atoms in VASP, 13 runs (39 atoms): 1,120 to 3,061 s each on 32 vCPUs (AMD EPYC, Intel Xeon).", "r²SCAN+rVV10 relaxation in VASP (39 atoms): 963 s on 32 vCPUs (AMD EPYC).", "PBEsol permittivity and Born charges by perturbation theory in VASP, 2 runs (39 atoms): 1,062 to 1,402 s each on 32 vCPUs (AMD EPYC).", "r²SCAN+rVV10 forces on displaced atoms in VASP, 9 runs (39 atoms): 820 to 1,796 s each on 32 vCPUs (AMD EPYC, Intel Xeon).", "r²SCAN+rVV10 relaxation under constant forces in VASP, 2 runs (39 atoms): 1,528 to 1,688 s each on 32 vCPUs (AMD EPYC, Intel Xeon).", "r²SCAN+rVV10 levels on a fine mesh in VASP (39 atoms): 556 s on 32 vCPUs (AMD EPYC).", "PBEsol relaxation under constant forces in VASP, 2 runs (39 atoms): 383 to 407 s each on 32 vCPUs (AMD EPYC).", "PBEsol levels on a fine mesh in VASP, 2 runs (39 atoms): 505 to 687 s each on 32 vCPUs (AMD EPYC).", "LDA relaxation in VASP (39 atoms): 407 s on 32 vCPUs (AMD EPYC).", "LDA forces on displaced atoms in VASP, 6 runs (39 atoms): 159 to 2,048 s each on 32 vCPUs (AMD EPYC, Intel Xeon).", "LDA permittivity and Born charges by perturbation theory in VASP (39 atoms): 1,747 s on 32 vCPUs (Intel Xeon).", "LDA relaxation under constant forces in VASP, 2 runs (39 atoms): 262 to 355 s each on 32 vCPUs (AMD EPYC).", "LDA levels on a fine mesh in VASP (39 atoms): 509 s on 32 vCPUs (AMD EPYC).", "HSE06 single point in VASP (39 atoms): 1,174 s on 32 vCPUs (AMD EPYC).", "dielectric-dependent hybrid single point in VASP (39 atoms): 771 s on 32 vCPUs (AMD EPYC)."]}